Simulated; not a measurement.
{"material": "amorphous SiO₂/largely crystalline HfO₂ with an oxide layer of 50% Ga and 50% Sc", "family": "dipole layers between amorphous silica and largely crystalline hafnia", "design": {"dopant": "Ga", "codopant": "Sc", "share": 50}, "added_cations_1e14_per_cm2": {"Ga": 3.63, "Sc": 3.63}, "method": "Learned potentials made this structure. NEP89 quenched the two films, and PET-MAD relaxed them, and then, with every mass set to 25 u, melted the middle of the stack at 5000 K, held it at 3200 K for 4.5 ps, cooled it to 1400 K in 9 ps and then to 100 K, and relaxed it. r²SCAN at 500 eV (PAW, Γ point, dipole correction) then relaxed it for up to 12 steps, towards 0.12 eV/Å. Atoms tagged 0 stayed where the potentials put them, and those tagged 2 moved as one body. The undoped stacks' and crystalline oxides' values were calculated beforehand in the DFT code, with the same PAW files. A threshold shift is the vacuum step of a blank, which is the same stack with a layer of HfO₂, less this stack's.", "check_against_measurements": "This method missed its check: for six elements, differences between mean shifts were 0.32 V off, where 0.25 was allowed and predicting no change gives 0.44. That supports a large change's direction, and not its size. The other quantities are unchecked. No measured shift was compared for Ga. Measured with Sc alone, in other stacks: −0.05 V for a whole film of its oxide, with fixed charge taken out (Adachi et al., ECS Transactions 11(4), 157, 2007).", "limits": "There is no silicon channel, gate metal or fixed charge, and the layer was put at the interface by hand. The potentials have no explicit long-range electrostatics. PET-MAD's energies favour large dipoles more than r²SCAN's do, so it probably exaggerates differences between layers. The slab's free faces can set its gap. The melt's height is fixed by an assumed volume for each oxide, which the added thickness mostly repeats.", "note": "This is one small glass. Its step scatters from glass to glass by 0.6 to 1.2 V, depending on the layer, so only the mean of many is a prediction. A state's shares are as the DFT code divides it among the atoms, and another division would give other shares.", "zero_of_the_shifts": "The blank only adds HfO₂ to HfO₂, which should shift nothing, yet its vacuum step lies 0.26 ± 0.05 V from that of the stack with no layer, for an unknown cause. So the zero of these shifts is unsure by about that much, and those from the blank were mostly more negative than the measured ones. This layer's mean shift is negative from the blank and positive from the stack with no layer, so the calculation doesn't show which way it moves a threshold.", "threshold_shift_of_all_cells_V": {"mean": -0.052, "standard_error": 0.061, "cells": 126, "mean_from_the_stack_with_no_layer": 0.207}, "r2SCAN": {"vacuum_step_hafnia_less_silica_eV": -2.398, "slab_gap_eV": 4.14, "highest_filled_state_shares": {"O": 0.95, "Si": 0.03, "Hf": 0.0, "Sc": 0.0, "Ga": 0.02}, "lowest_empty_state_shares": {"O": 0.39, "Si": 0.0, "Hf": 0.61, "Sc": 0.0, "Ga": 0.0}, "threshold_shift_V": 0.454, "largest_force_left_eV_per_angstrom": 0.077, "dopants": {"Ga": {"effective_coordination_number": 3.69, "oxygen_bond_angstrom": 1.823, "share_of_its_oxygens_on_Si": 0.73, "share_of_its_oxygens_on_Hf": 0.27}, "Sc": {"effective_coordination_number": 5.43, "oxygen_bond_angstrom": 2.095, "share_of_its_oxygens_on_Si": 0.28, "share_of_its_oxygens_on_Hf": 0.72}}, "Si_O_Si_bridges": 40, "oxygens_on_one_Si": 16, "O_O_bonds": 0}, "structure_from_the_learned_potentials": {"cell_angstrom": [10.5, 10.5, 29.0], "elements": "O O O O O Si Si O Si Si Si Si O O O O O O Si O O O Si O Si Si O Si Si O O O O O O Si O O O O Si O O O O Si Si Si O O O Si Si Si O O O O O O O Si O O O Si O O Si Si O O Hf Hf O Hf Hf O Hf O O O O O Hf O O O O Hf O O Hf Hf Hf Hf Hf O Hf O O Hf Hf O O O O O O O O Hf O O Hf O Hf O O O O O Hf O O Hf O O O O O Hf O O O O Hf O Hf O O O Hf O Sc O Ga Ga Sc Ga O O O O O O O O O O Sc Ga O Sc", "tags": "11100010101011010011110001001100010111001110101101010011110111000111000021212112221112111112212111112221211122222222222121111112212221112112122211111111111111111111", "positions_angstrom": [[7.477, 0.907, 9.648], [1.142, 8.056, 9.587], [2.125, 5.323, 16.034], [3.056, 2.138, 5.401], [9.836, 2.84, 7.694], [6.588, 8.017, 8.65], [6.82, 7.102, 13.192], [6.633, 6.939, 7.446], [2.752, 8.228, 9.426], [5.746, 5.693, 6.958], [5.115, 2.322, 14.67], [9.728, 3.36, 6.139], [8.961, 9.439, 10.612], [2.468, 0.515, 14.008], [7.892, 8.933, 8.496], [4.488, 6.611, 15.254], [4.562, 0.267, 6.568], [6.863, 2.815, 7.634], [8.352, 7.939, 10.88], [4.25, 10.104, 12.216], [8.025, 3.629, 10.367], [6.889, 7.525, 10.174], [1.737, 2.535, 6.235], [1.404, 1.349, 7.311], [3.181, 6.99, 6.814], [0.471, 6.611, 9.922], [0.522, 5.616, 8.643], [4.098, 9.515, 7.435], [0.983, 2.084, 11.313], [10.21, 6.386, 16.667], [2.936, 9.624, 8.586], [5.341, 8.984, 8.324], [10.031, 4.957, 6.264], [2.422, 1.401, 11.574], [1.696, 6.51, 6.413], [3.429, 0.887, 12.734], [3.644, 8.073, 10.749], [6.647, 2.712, 14.778], [3.284, 7.019, 8.448], [5.412, 4.876, 8.32], [4.076, 7.642, 16.408], [10.293, 1.48, 12.273], [6.725, 5.597, 12.58], [1.871, 3.975, 7.003], [4.714, 1.221, 15.82], [6.883, 3.196, 6.039], [1.54, 5.052, 12.352], [8.897, 2.091, 12.91], [3.531, 8.483, 6.312], [1.119, 3.642, 11.652], [0.426, 2.668, 5.279], [4.058, 8.491, 12.26], [5.512, 3.273, 8.434], [0.095, 1.511, 8.266], [9.421, 6.791, 10.408], [8.089, 7.832, 12.45], [1.384, 6.076, 11.119], [2.842, 8.134, 13.25], [6.562, 4.777, 5.91], [7.532, 1.772, 12.045], [0.543, 1.766, 9.792], [8.475, 10.211, 9.253], [9.449, 0.382, 8.168], [4.343, 6.039, 6.234], [8.344, 2.953, 5.431], [7.17, 2.24, 10.498], [5.674, 2.697, 9.957], [5.447, 7.858, 12.781], [0.892, 5.282, 7.104], [4.426, 1.811, 6.192], [4.299, 2.592, 7.615], [5.72, 2.302, 5.344], [7.286, 1.734, 23.291], [0.187, 2.899, 19.634], [2.033, 0.591, 23.71], [0.238, 8.042, 19.674], [3.785, 1.741, 23.291], [9.633, 1.214, 16.81], [8.719, 10.478, 18.195], [2.03, 5.844, 23.718], [0.282, 2.994, 21.712], [9.033, 8.284, 23.66], [5.54, 4.027, 20.066], [3.723, 6.775, 17.787], [3.974, 2.811, 19.598], [5.537, 0.59, 23.714], [7.171, 1.186, 17.482], [9.01, 1.595, 19.51], [0.352, 4.207, 18.043], [7.214, 2.726, 19.568], [9.07, 9.298, 20.028], [0.28, 5.519, 21.904], [3.78, 6.994, 23.288], [0.31, 4.724, 15.307], [9.033, 9.652, 22.182], [8.076, 2.451, 16.128], [7.36, 7.783, 19.552], [6.889, 9.504, 18.742], [2.172, 5.231, 18.089], [9.244, 6.73, 19.429], [9.03, 5.842, 23.721], [0.282, 1.737, 23.291], [5.534, 9.655, 22.186], [1.485, 1.426, 19.479], [5.532, 5.846, 23.718], [1.965, 9.231, 20.11], [5.52, 7.28, 19.975], [1.815, 6.728, 19.453], [7.285, 0.269, 21.893], [5.532, 3.032, 23.666], [9.033, 3.029, 23.674], [2.032, 9.658, 22.182], [2.029, 8.285, 23.654], [0.282, 8.245, 21.701], [7.283, 6.991, 23.29], [0.282, 0.272, 21.896], [9.032, 4.401, 22.199], [7.292, 2.992, 21.712], [5.529, 8.287, 23.66], [1.158, 2.922, 15.241], [3.783, 8.246, 21.702], [5.382, 8.653, 16.559], [8.885, 5.245, 17.939], [0.296, 9.269, 18.021], [3.667, 1.358, 18.135], [2.159, 10.462, 18.351], [7.509, 3.712, 17.86], [7.287, 8.241, 21.704], [3.782, 5.518, 21.905], [0.418, 9.428, 14.782], [3.786, 0.272, 21.898], [5.532, 4.406, 22.196], [2.034, 3.032, 23.666], [3.511, 3.814, 17.887], [8.969, 4.159, 20.002], [5.615, 1.496, 19.614], [0.281, 6.993, 23.288], [7.365, 6.668, 17.753], [3.663, 7.788, 19.617], [9.031, 0.586, 23.712], [2.736, 8.553, 16.167], [7.284, 5.518, 21.904], [2.03, 4.405, 22.195], [3.784, 2.994, 21.709], [0.395, 1.022, 15.128], [9.0, 4.238, 16.011], [2.228, 9.236, 14.521], [7.968, 4.574, 11.903], [2.991, 2.318, 16.397], [3.514, 5.221, 14.686], [4.146, 3.557, 15.151], [1.765, 0.701, 16.57], [7.267, 7.104, 14.728], [0.507, 5.491, 13.532], [3.018, 5.024, 12.97], [4.582, 1.937, 13.182], [8.948, 1.495, 14.411], [9.026, 3.701, 13.058], [8.462, 9.021, 16.645], [2.079, 4.052, 20.04], [10.259, 8.333, 16.244], [7.032, 7.844, 16.326], [3.959, 9.435, 18.624], [5.384, 0.204, 17.745]]}, "structure_after_r2SCAN": {"cell_angstrom": [10.5, 10.5, 29.0], "elements": "O O O O O Si Si O Si Si Si Si O O O O O O Si O O O Si O Si Si O Si Si O O O O O O Si O O O O Si O O O O Si Si Si O O O Si Si Si O O O O O O O Si O O O Si O O Si Si O O Hf Hf O Hf Hf O Hf O O O O O Hf O O O O Hf O O Hf Hf Hf Hf Hf O Hf O O Hf Hf O O O O O O O O Hf O O Hf O Hf O O O O O Hf O O Hf O O O O O Hf O O O O Hf O Hf O O O Hf O Sc O Ga Ga Sc Ga O O O O O O O O O O Sc Ga O Sc", "tags": "11100010101011010011110001001100010111001110101101010011110111000111000021212112221112111112212111112221211122222222222121111112212221112112122211111111111111111111", "positions_angstrom": [[7.492, 0.896, 9.694], [1.109, 8.012, 9.614], [1.501, 4.922, 16.05], [3.056, 2.138, 5.401], [9.836, 2.84, 7.694], [6.588, 8.017, 8.65], [6.66, 7.01, 13.155], [6.633, 6.939, 7.446], [2.712, 8.214, 9.413], [5.746, 5.693, 6.958], [4.605, 1.997, 14.88], [9.728, 3.36, 6.139], [8.92, 9.414, 10.642], [1.956, 0.137, 14.086], [7.892, 8.933, 8.496], [4.043, 6.202, 15.396], [4.562, 0.267, 6.568], [6.863, 2.815, 7.634], [8.282, 7.927, 10.922], [3.898, 9.903, 12.399], [8.111, 3.508, 10.507], [6.845, 7.528, 10.176], [1.737, 2.535, 6.235], [1.404, 1.349, 7.311], [3.181, 6.99, 6.814], [0.415, 6.576, 9.949], [0.522, 5.616, 8.643], [4.098, 9.515, 7.435], [0.659, 1.963, 11.386], [9.637, 5.955, 16.652], [2.936, 9.624, 8.586], [5.341, 8.984, 8.324], [10.031, 4.957, 6.264], [2.047, 1.231, 11.737], [1.696, 6.51, 6.413], [2.976, 0.618, 12.898], [3.535, 7.995, 10.767], [6.146, 2.339, 14.928], [3.284, 7.019, 8.448], [5.412, 4.876, 8.32], [3.532, 7.258, 16.489], [9.916, 1.34, 12.27], [6.742, 5.537, 12.475], [1.871, 3.975, 7.003], [4.176, 0.868, 15.992], [6.883, 3.196, 6.039], [1.207, 4.917, 12.399], [8.562, 1.885, 13.02], [3.531, 8.483, 6.312], [0.712, 3.528, 11.703], [0.426, 2.668, 5.279], [3.806, 8.286, 12.333], [5.512, 3.273, 8.434], [0.095, 1.511, 8.266], [9.37, 6.784, 10.462], [7.904, 7.855, 12.485], [1.248, 5.952, 11.166], [2.57, 7.826, 13.26], [6.562, 4.777, 5.91], [7.209, 1.747, 12.117], [0.437, 1.702, 9.819], [8.484, 10.202, 9.264], [9.449, 0.382, 8.168], [4.343, 6.039, 6.234], [8.344, 2.953, 5.431], [7.115, 2.21, 10.538], [5.672, 2.718, 9.955], [5.22, 7.666, 12.817], [0.892, 5.282, 7.104], [4.426, 1.811, 6.192], [4.299, 2.592, 7.615], [5.72, 2.302, 5.344], [6.642, 1.22, 23.384], [-0.456, 2.47, 19.732], [1.389, 0.076, 23.804], [-0.381, 7.579, 19.749], [3.142, 1.226, 23.384], [9.081, 0.742, 16.888], [8.133, 10.043, 18.292], [1.386, 5.33, 23.812], [-0.361, 2.48, 21.805], [8.389, 7.769, 23.753], [4.917, 3.592, 20.154], [3.086, 6.388, 17.842], [3.345, 2.417, 19.69], [4.894, 0.076, 23.807], [6.606, 0.776, 17.597], [8.368, 1.152, 19.616], [-0.286, 3.808, 18.17], [6.616, 2.294, 19.63], [8.46, 8.825, 20.111], [-0.363, 5.005, 21.997], [3.137, 6.48, 23.381], [-0.291, 4.322, 15.178], [8.39, 9.137, 22.275], [7.568, 2.015, 16.241], [6.737, 7.344, 19.596], [6.286, 9.089, 18.856], [1.503, 4.825, 18.1], [8.629, 6.277, 19.463], [8.387, 5.328, 23.814], [-0.361, 1.222, 23.384], [4.891, 9.141, 22.279], [0.698, 0.907, 19.507], [4.889, 5.332, 23.811], [1.338, 8.765, 20.195], [4.894, 6.875, 20.024], [1.19, 6.264, 19.526], [6.642, -0.246, 21.986], [4.889, 2.518, 23.759], [8.39, 2.514, 23.767], [1.388, 9.143, 22.275], [1.386, 7.771, 23.747], [-0.362, 7.731, 21.794], [6.64, 6.477, 23.384], [-0.362, -0.242, 21.989], [8.389, 3.887, 22.292], [6.649, 2.477, 21.805], [4.886, 7.772, 23.753], [0.601, 2.534, 15.275], [3.14, 7.732, 21.795], [4.828, 8.274, 16.662], [8.3, 4.837, 17.938], [-0.287, 8.771, 18.064], [2.998, 0.95, 18.279], [1.519, 10.013, 18.418], [6.959, 3.288, 17.915], [6.644, 7.726, 21.797], [3.138, 5.004, 21.998], [-0.076, 9.002, 14.805], [3.143, -0.242, 21.991], [4.889, 3.892, 22.289], [1.391, 2.517, 23.759], [2.843, 3.416, 17.982], [8.32, 3.692, 20.126], [4.996, 1.079, 19.673], [-0.362, 6.479, 23.381], [6.766, 6.269, 17.76], [3.028, 7.356, 19.679], [8.388, 0.071, 23.805], [2.204, 8.139, 16.164], [6.641, 5.004, 21.998], [1.386, 3.89, 22.288], [3.141, 2.48, 21.802], [-0.117, 0.588, 15.188], [8.485, 3.797, 16.076], [1.742, 8.822, 14.509], [8.037, 4.471, 12.021], [2.404, 1.916, 16.507], [3.006, 4.844, 14.856], [3.645, 3.216, 15.395], [1.212, 0.281, 16.633], [6.999, 6.941, 14.724], [0.088, 5.358, 13.511], [2.618, 4.725, 13.116], [4.061, 1.697, 13.394], [8.499, 1.158, 14.451], [8.788, 3.482, 13.36], [7.882, 8.629, 16.748], [1.443, 3.547, 20.149], [9.648, 7.906, 16.233], [6.457, 7.468, 16.347], [3.34, 9.013, 18.713], [4.786, -0.172, 17.888]]}, "run_times": ["melt and quench of 2 cells with the learned potential PET-MAD, 64 runs (164 atoms): 2,582 to 6,351 s each on 4 vCPUs (AMD EPYC, Intel Xeon).", "r²SCAN relaxation, 127 runs (164 atoms): 113 to 1,102 s each on 16 vCPUs (AMD EPYC, Intel Xeon).", "HSE06 single point, 4 runs (164 atoms): 692 to 893 s each on 16 vCPUs (AMD EPYC, Intel Xeon)."]}